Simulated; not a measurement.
{"series": "HCl* → Cl* + H* on Mo(321)", "what_changes": "the layer that covers the face", "about": "These values are gathered from the members' own records, and the series may have further members that aren't given here. A pair of members is compared in the methods that have both. The methods disagree on it if two put it in opposite orders, each by more than any stated margin, and it's otherwise too close to tell if one is within that margin. Signs are counted likewise. A percentage is null where the mean size is within the margin. Agreement between methods doesn't show that they're right.", "quantities": [{"quantity": "the top above the free molecule, in eV", "methods_and_checks": ["Plane-wave PAW DFT. rev-vdW-DF2 made the structures and vibrations, from starts that learned potentials proposed, and r²SCAN+rVV10, optB88-vdW and RPBE are single points on those structures. optB88-vdW is close kin to rev-vdW-DF2, so their agreement shows little. RPBE has no dispersion, so it binds large fragments too weakly, to the slab and to each other. A star marks what is adsorbed. Energies are electronic, with no zero-point energy unless they say so. PET-MAD ran with D3 dispersion. A covered cell keeps its whole layer, and no barrier to getting through that is counted. Against 15 barriers of small molecules on Ru, Rh, Ir and NiAl, derived from measurements (three are those of functionals that match molecular beams, one of them RPBE), the mean absolute error was 0.41 eV (46% of the mean size) in rev-vdW-DF2, 0.50 (55%) in r²SCAN+rVV10, 0.35 (39%) in optB88-vdW and 0.16 (18%) in RPBE. On average rev-vdW-DF2 put the 7 from the gas 0.56 eV (77%) too low, the 5 splittings on the surface 0.29 eV (31%) too low and the 3 recombinations 0.28 eV (22%) too high. In rev-vdW-DF2, 29 differences between them of over 0.2 eV (0.87 on average) were 58% off, and 86% had the right sign. So rev-vdW-DF2 missed our pass mark (0.2 eV and 25%, with differences under 50% off and 85% right in sign). RPBE met it. Trends between faces are barely tested. No measured case had a halogen, a precursor or a large ligand, or was on Mo or a silicide. That check is of clean faces. Among spectators only two values were checked, water's binding among O on Ru and CO's barrier to burning among O on Rh (with 0.44 of a layer, against the measured 0.5), and the mean absolute error was 0.18 eV (20% of the mean size) in rev-vdW-DF2, 0.33 (37%) in r²SCAN+rVV10, 0.18 (21%) in optB88-vdW and 0.27 (30%) in RPBE. These are too few for a pass."], "members": [{"member": "Cl*, 8 in the cell, or 7.2 a nm²", "note": "The saddle's mode hardly changes the reacting Cl–H distance, so it's mainly another motion, such as a turn, a slide or an approach to the slab. Its own record lists doubts.", "rev-vdW-DF2": -0.23, "r²SCAN+rVV10": -0.28, "optB88-vdW": -0.27, "RPBE": 0.26}, {"member": "Cl*, 10 in the cell, or 9.0 a nm²", "note": "The saddle's mode hardly changes the reacting Cl–H distance, so it's mainly another motion, such as a turn, a slide or an approach to the slab. Its own record lists doubts. ", "rev-vdW-DF2": 0.36, "r²SCAN+rVV10": 0.32, "optB88-vdW": 0.38, "RPBE": 1.12}], "agreement": {"margin": 0.05, "all methods but RPBE": {"on_each_member's_sign": {"agree": 2, "disagree": 0}, "on_each_pair's_order": {"agree": 1, "disagree": 0}}, "all methods": {"on_each_member's_sign": {"agree": 1, "disagree": 1}, "on_each_pair's_order": {"agree": 1, "disagree": 0}}, "r²SCAN+rVV10 against rev-vdW-DF2": {"on_each_member's_sign": {"agree": 2, "disagree": 0}, "on_each_pair's_order": {"agree": 1, "disagree": 0}, "mean_difference": -0.045, "mean_absolute_difference_as_percent_of_the_mean_size": 15.3, "mean_absolute_difference_in_changes_between_members_as_percent_of_their_mean_size": 1.7}, "optB88-vdW against rev-vdW-DF2": {"on_each_member's_sign": {"agree": 2, "disagree": 0}, "on_each_pair's_order": {"agree": 1, "disagree": 0}, "mean_difference": -0.01, "mean_absolute_difference_as_percent_of_the_mean_size": 10.2, "mean_absolute_difference_in_changes_between_members_as_percent_of_their_mean_size": 10.2}, "RPBE against rev-vdW-DF2": {"on_each_member's_sign": {"agree": 1, "disagree": 1}, "on_each_pair's_order": {"agree": 1, "disagree": 0}, "mean_difference": 0.625, "mean_absolute_difference_as_percent_of_the_mean_size": 211.9, "mean_absolute_difference_in_changes_between_members_as_percent_of_their_mean_size": 45.8}}}]}